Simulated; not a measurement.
{"material": "amorphous Si₁O₁.₇₁N₀.₁₉ on 4H-SiC", "family": "amorphous insulators on GaN and silicon carbide", "design": {"channel": "4H-SiC", "host": "Si", "guest": "Si", "share": 0.5, "nitrogen": 0.1}, "what": "one cell of amorphous Si₁O₁.₇₁N₀.₁₉", "formula": "N8O70Si41", "method": "Quenched from the melt with the learned potential PET-MAD, which also gave the vibrations, and relaxed with its cell in r²SCAN (our DFT code). The gap with vibrations is from one snapshot, so its difference from the gap at rest is noisy. A gap is at Γ. It passes over one filled level for every 20 anions, and up to as many empty ones that are spread over fewer than ten atoms. The optical permittivity is from r²SCAN in VASP.", "check_against_measurements": {"summary": "Barriers for holes were compared with 18 photoemission values from three groups, mostly of simple oxides on GaN. A change of insulator within one group's values was 0.63 eV off, against 1.03 eV for predicting no change, but among the metal oxides alone it was hardly better than predicting no change. Barriers for electrons failed the same check (1.6 eV off, no better than no change), and oxynitrides, the interface's own dipole and the other properties are unchecked.", "properties": {"barrier for holes": {"bar": "missed, with an error in a change of 0.63 eV, where 0.5 was allowed and predicting no change gives 1.03", "least_change_taken_as_resolved": "0.65 eV"}}, "failed": {"barrier for electrons": "an error in a change of 1.63 eV, against a bar of 0.50 and 1.60 for predicting no change"}}, "known_limit": "Against 12 measured cases on GaN and SiC, ten of this method's conduction edges were within about 0.8 eV, as often high as low. MgO's was about 3 eV too low, and that of an oxide of Al and Ti 1.5 eV too high. So a change in the barrier for electrons between insulators was no better than predicting none.", "caveats": ["By our own rule, a cell is partly crystallised if its cations' strongest Bragg peak is over half a perfect crystal's. Glassy ones have 0.15 to 0.4 of it, and some lie between.", "The hybrid's gaps of these glasses can miss those of real films by about 2 eV either way. Silica's is 9.9 eV against a measured 8.9 (Afanas'ev and Stesmans, 2000), and MgO's barriers on GaN are 2.3 eV for holes and 0.1 for electrons, against a measured 1.2 and 2.8 (Supardan and colleagues, 2019)."], "quench_ps": 13.8, "partly_crystallised": false, "density_g_cm3": 2.132, "optical_permittivity_zz": 2.165, "gap_ev": {"r2scan": 4.37, "hse06": 5.308, "dielectric_dependent_pbe0": 8.017, "dielectric_dependent_pbe0_with_vibrations": 7.795}, "cations": {"Si": {"anions_around": 3.951, "median_bond_angstrom": 1.626}}, "largest_force_left_ev_angstrom": 0.05, "structure_from_learned_potential": {"lattice_angstrom": [[12.309, 0.0, 0.0], [0.0, 12.309, 0.0], [0.0, 0.0, 12.309]], "sites_fractional": [["Si", 0.507, 0.1996, 0.7954], ["N", 0.4057, 0.1119, 0.8379], ["Si", 0.55, 0.6413, 0.6062], ["O", 0.3562, 0.453, 0.6406], ["O", 0.0504, 0.7092, 0.5061], ["O", 0.2914, 0.9772, 0.4363], ["O", 0.8838, 0.3646, 0.2156], ["Si", 0.3877, 0.7109, 0.4341], ["O", 0.4894, 0.3184, 0.7393], ["Si", 0.6915, 0.936, 0.2185], ["O", 0.459, 0.5152, 0.8202], ["O", 0.8917, 0.3809, 0.5021], ["O", 0.2456, 0.1243, 0.9679], ["N", 0.4022, 0.7277, 0.8716], ["Si", 0.3628, 0.065, 0.9616], ["O", 0.7518, 0.695, 0.0121], ["O", 0.4368, 0.6793, 0.5541], ["O", 0.431, 0.5697, 0.0212], ["O", 0.5697, 0.7051, 0.7206], ["O", 0.2249, 0.2911, 0.6026], ["O", 0.7444, 0.0241, 0.6003], ["O", 0.805, 0.6342, 0.2129], ["O", 0.7458, 0.2437, 0.6467], ["O", 0.2698, 0.4443, 0.3022], ["O", 0.4518, 0.4489, 0.1904], ["Si", 0.7389, 0.7709, 0.9078], ["Si", 0.0065, 0.3342, 0.2656], ["O", 0.8777, 0.1297, 0.2305], ["Si", 0.3378, 0.8513, 0.8576], ["Si", 0.0475, 0.6435, 0.6225], ["Si", 0.8956, 0.4696, 0.6005], ["O", 0.0589, 0.4325, 0.3333], ["Si", 0.1927, 0.206, 0.8811], ["O", 0.166, 0.4508, 0.7315], ["O", 0.6463, 0.6804, 0.5288], ["O", 0.1028, 0.4403, 0.9557], ["Si", 0.2324, 0.4206, 0.6179], ["Si", 0.0052, 0.9029, 0.2904], ["O", 0.9182, 0.8063, 0.2632], ["O", 0.5811, 0.2158, 0.9033], ["O", 0.5548, 0.5106, 0.634], ["Si", 0.7898, 0.3077, 0.7524], ["Si", 0.6466, 0.3205, 0.9468], ["O", 0.8493, 0.2203, 0.8377], ["Si", 0.8538, 0.2134, 0.9677], ["O", 0.7035, 0.8116, 0.2583], ["N", 0.0027, 0.2358, 0.3629], ["O", 0.816, 0.6998, 0.4127], ["Si", 0.4847, 0.0468, 0.18], ["O", 0.2141, 0.8496, 0.8152], ["Si", 0.8108, 0.7411, 0.2904], ["O", 0.0159, 0.8599, 0.7143], ["O", 0.7883, 0.9627, 0.1323], ["O", 0.3422, 0.934, 0.9606], ["Si", 0.777, 0.6859, 0.5358], ["Si", 0.1975, 0.443, 0.8598], ["Si", 0.4048, 0.95, 0.3769], ["Si", 0.5169, 0.7836, 0.8092], ["Si", 0.7399, 0.6038, 0.1058], ["Si", 0.5977, 0.0917, 0.3732], ["N", 0.4172, 0.6135, 0.3453], ["O", 0.1546, 0.1668, 0.7617], ["Si", 0.2527, 0.9969, 0.5586], ["Si", 0.3883, 0.5934, 0.8991], ["Si", 0.9284, 0.1127, 0.3541], ["O", 0.8231, 0.7826, 0.6118], ["O", 0.6947, 0.0137, 0.3253], ["O", 0.1631, 0.0919, 0.5604], ["O", 0.5787, 0.9569, 0.1535], ["O", 0.5025, 0.021, 0.4303], ["O", 0.2568, 0.3237, 0.8735], ["O", 0.1996, 0.8895, 0.609], ["N", 0.9735, 0.9935, 0.3832], ["O", 0.155, 0.6923, 0.6838], ["O", 0.545, 0.1099, 0.7025], ["O", 0.4389, 0.8248, 0.3911], ["O", 0.5688, 0.4036, 0.0115], ["O", 0.1441, 0.6163, 0.34], ["O", 0.4355, 0.0947, 0.0677], ["Si", 0.382, 0.5084, 0.2832], ["O", 0.9533, 0.6656, 0.7122], ["O", 0.1115, 0.8298, 0.3278], ["Si", 0.4411, 0.0275, 0.7284], ["Si", 0.1399, 0.196, 0.6331], ["O", 0.8554, 0.1684, 0.4713], ["O", 0.614, 0.5773, 0.1294], ["O", 0.901, 0.1052, 0.021], ["O", 0.3912, 0.9855, 0.25], ["O", 0.0187, 0.5173, 0.5959], ["O", 0.6485, 0.1745, 0.4612], ["O", 0.7931, 0.4909, 0.0616], ["O", 0.6139, 0.8058, 0.8977], ["O", 0.8099, 0.5641, 0.5771], ["O", 0.0799, 0.3239, 0.1518], ["O", 0.0198, 0.2401, 0.5981], ["O", 0.7021, 0.368, 0.8345], ["O", 0.9262, 0.3296, 0.0116], ["Si", 0.0612, 0.3354, 0.0225], ["Si", 0.7383, 0.1399, 0.557], ["O", 0.0817, 0.2315, 0.9483], ["N", 0.8346, 0.8109, 0.8346], ["Si", 0.8266, 0.3717, 0.0984], ["N", 0.4451, 0.8964, 0.7718], ["Si", 0.9011, 0.7883, 0.7209], ["O", 0.2648, 0.5496, 0.8925], ["Si", 0.1672, 0.4929, 0.3744], ["Si", 0.1394, 0.7299, 0.4083], ["Si", 0.95, 0.2654, 0.4892], ["Si", 0.4675, 0.4452, 0.7087], ["N", 0.7454, 0.2753, 0.0358], ["O", 0.1987, 0.4766, 0.5023], ["O", 0.0042, 0.9661, 0.1662], ["O", 0.5405, 0.1392, 0.26], ["Si", 0.5184, 0.499, 0.0868], ["O", 0.2604, 0.7381, 0.457], ["O", 0.3554, 0.0362, 0.6306], ["Si", 0.8969, 0.0367, 0.137], ["Si", 0.1431, 0.824, 0.7063], ["O", 0.8705, 0.4039, 0.7129]]}, "structure_after_r2scan": {"lattice_angstrom": [[12.796, -0.051, -0.146], [-0.051, 12.354, 0.244], [-0.146, 0.244, 11.748]], "sites_fractional": [["Si", 0.5096, 0.1962, 0.795], ["N", 0.4076, 0.1134, 0.8355], ["Si", 0.5509, 0.6408, 0.6084], ["O", 0.3642, 0.438, 0.6185], ["O", 0.0538, 0.7021, 0.5017], ["O", 0.2901, 0.9825, 0.4294], ["O", 0.8921, 0.3702, 0.215], ["Si", 0.3819, 0.7101, 0.431], ["O", 0.4921, 0.3192, 0.7443], ["Si", 0.6873, 0.9331, 0.2169], ["O", 0.4396, 0.5146, 0.8107], ["O", 0.8961, 0.3838, 0.5034], ["O", 0.2492, 0.1186, 0.9726], ["N", 0.4029, 0.7291, 0.8743], ["Si", 0.3629, 0.0644, 0.9614], ["O", 0.7168, 0.6795, 0.9919], ["O", 0.4397, 0.6751, 0.5528], ["O", 0.4619, 0.5711, 0.0191], ["O", 0.5631, 0.7029, 0.7279], ["O", 0.2104, 0.3019, 0.5938], ["O", 0.7506, 0.0314, 0.6282], ["O", 0.8156, 0.6435, 0.1915], ["O", 0.7405, 0.2551, 0.6383], ["O", 0.2658, 0.4535, 0.2901], ["O", 0.4533, 0.4446, 0.1971], ["Si", 0.7278, 0.7729, 0.8942], ["Si", 0.0095, 0.3363, 0.2689], ["O", 0.8715, 0.1295, 0.2387], ["Si", 0.338, 0.8512, 0.8578], ["Si", 0.0482, 0.642, 0.6284], ["Si", 0.8998, 0.4701, 0.6055], ["O", 0.0644, 0.4349, 0.3327], ["Si", 0.1942, 0.2058, 0.8875], ["O", 0.1923, 0.4663, 0.7323], ["O", 0.6497, 0.6805, 0.5373], ["O", 0.104, 0.4381, 0.9491], ["Si", 0.2393, 0.4267, 0.6117], ["Si", 0.9997, 0.9056, 0.3016], ["O", 0.914, 0.8098, 0.2767], ["O", 0.5908, 0.2061, 0.9031], ["O", 0.5551, 0.5098, 0.6357], ["Si", 0.7835, 0.3115, 0.7508], ["Si", 0.6487, 0.3134, 0.9491], ["O", 0.839, 0.2166, 0.8337], ["Si", 0.8516, 0.2137, 0.9678], ["O", 0.7045, 0.8059, 0.2462], ["N", 0.0008, 0.2362, 0.3706], ["O", 0.8041, 0.6832, 0.405], ["Si", 0.4909, 0.0475, 0.1765], ["O", 0.2163, 0.85, 0.8187], ["Si", 0.8105, 0.7394, 0.2818], ["O", 0.0157, 0.8579, 0.719], ["O", 0.7823, 0.9702, 0.1342], ["O", 0.3472, 0.9333, 0.963], ["Si", 0.776, 0.6809, 0.5364], ["Si", 0.2086, 0.4456, 0.8691], ["Si", 0.4025, 0.9533, 0.3795], ["Si", 0.5116, 0.7898, 0.807], ["Si", 0.7404, 0.5949, 0.0969], ["Si", 0.5983, 0.081, 0.3793], ["N", 0.4089, 0.6191, 0.3359], ["O", 0.1631, 0.1661, 0.7623], ["Si", 0.244, 0.004, 0.5522], ["Si", 0.3927, 0.5929, 0.9037], ["Si", 0.9286, 0.1128, 0.3655], ["O", 0.8297, 0.7795, 0.6036], ["O", 0.6853, 0.9965, 0.3353], ["O", 0.1613, 0.1021, 0.5491], ["O", 0.5784, 0.9579, 0.1473], ["O", 0.4997, 0.0186, 0.439], ["O", 0.2574, 0.3229, 0.8839], ["O", 0.1884, 0.8968, 0.6048], ["N", 0.9731, 0.9938, 0.3977], ["O", 0.1506, 0.6955, 0.6916], ["O", 0.5363, 0.1128, 0.6928], ["O", 0.4298, 0.8275, 0.3935], ["O", 0.5708, 0.3896, 0.0166], ["O", 0.143, 0.6252, 0.3226], ["O", 0.44, 0.1025, 0.0629], ["Si", 0.3789, 0.5108, 0.2781], ["O", 0.9561, 0.6651, 0.7165], ["O", 0.1077, 0.8368, 0.3291], ["Si", 0.4347, 0.0327, 0.7217], ["Si", 0.138, 0.1997, 0.6297], ["O", 0.8557, 0.1689, 0.4793], ["O", 0.6318, 0.547, 0.1474], ["O", 0.9015, 0.1066, 0.0218], ["O", 0.3971, 0.9889, 0.2454], ["O", 0.02, 0.5147, 0.6083], ["O", 0.6534, 0.1651, 0.4619], ["O", 0.8005, 0.4914, 0.0479], ["O", 0.614, 0.8275, 0.8828], ["O", 0.8133, 0.5613, 0.5832], ["O", 0.0778, 0.3199, 0.1534], ["O", 0.0169, 0.2368, 0.6103], ["O", 0.6986, 0.3687, 0.8324], ["O", 0.9286, 0.3287, 0.0034], ["Si", 0.0595, 0.3326, 0.0178], ["Si", 0.7414, 0.1411, 0.5654], ["O", 0.0852, 0.2274, 0.9506], ["N", 0.8328, 0.8038, 0.8343], ["Si", 0.8343, 0.3736, 0.0926], ["N", 0.437, 0.8986, 0.7637], ["Si", 0.9038, 0.786, 0.7212], ["O", 0.2751, 0.5439, 0.9225], ["Si", 0.1684, 0.5024, 0.3629], ["Si", 0.1408, 0.7298, 0.4037], ["Si", 0.947, 0.2666, 0.497], ["Si", 0.4648, 0.4425, 0.7031], ["N", 0.7525, 0.2754, 0.0392], ["O", 0.2003, 0.4946, 0.4977], ["O", 0.9939, 0.9691, 0.1713], ["O", 0.5481, 0.135, 0.2591], ["Si", 0.5307, 0.4863, 0.0944], ["O", 0.2589, 0.7336, 0.4564], ["O", 0.3426, 0.0448, 0.6277], ["Si", 0.8899, 0.0387, 0.1434], ["Si", 0.139, 0.8265, 0.7094], ["O", 0.8715, 0.4019, 0.7217]]}, "run_times": ["r²SCAN and HSE06 on the channel's crystal in our DFT code (8 atoms): 8 s on 16 vCPUs (Intel Xeon).", "melt, quench and vibrations of the glass with PET-MAD, 6 runs (119 atoms): 1,652 to 2,579 s each on 4 vCPUs (AMD EPYC).", "r²SCAN relaxation of the glass in our DFT code, 6 runs (119 atoms): 101 to 241 s each on 16 vCPUs (AMD EPYC, Intel Xeon).", "levels of the glass in our DFT code, once with HSE06 and twice with dielectric-dependent PBE0, 6 runs (119 atoms): 208 to 285 s each on 16 vCPUs (AMD EPYC).", "melt and quench of the insulator on the channel with PET-MAD, 10 runs (290 atoms): 1,496 to 2,733 s each on 16 vCPUs (AMD EPYC).", "r²SCAN relaxation of the stack in our DFT code, 10 runs (386 atoms): 144 to 553 s each on 16 vCPUs (AMD EPYC, Intel Xeon)."]}